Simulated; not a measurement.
{"formula": "C15H13N3OS2", "space_group": "P-1", "property": "effective masses", "method": {"name": "r²SCAN+rVV10 without spin–orbit coupling or phonons, as the bare bands' conductivity masses, averaged over each edge's carriers at 300 K", "program": "The DFT code and BoltzTraP2 26.3.1"}, "notes": ["A carrier's mass is the harmonic mean over directions.", "The distance to the next band is the least at one k-point, among the states within 0.1 eV of the edge.", "Values are capped at 50 mₑ. A heavier mass is only rough, and the interpolation's noise can make it far too light.", "Coordinates of k are in the reciprocal axes of the conventional cell.", "The remaining notes are on the crystal's structure and ground state.", "In a crystal of molecules, the gap in r²SCAN+rVV10 was typically 35 to 45% narrower than by G₀W₀ in our tests."], "structure": {"cell": {"a": 8.117, "b": 8.987, "c": 10.934, "alpha": 73.78, "beta": 89.37, "gamma": 69.23}, "sites": [["C", "2i", 0.0339, 0.2305, 0.4723], ["C", "2i", 0.0413, 0.3022, 0.6717], ["C", "2i", 0.1085, 0.2474, 0.1302], ["C", "2i", 0.1073, 0.7377, 0.294], ["C", "2i", 0.1109, 0.2848, 0.5553], ["C", "2i", 0.1146, 0.8076, 0.4921], ["C", "2i", 0.1215, 0.1276, 0.0682], ["C", "2i", 0.1836, 0.7928, 0.3766], ["C", "2i", 0.2127, 0.5866, 0.9241], ["C", "2i", 0.2651, 0.3835, 0.6864], ["C", "2i", 0.2864, 0.0045, 0.0771], ["C", "2i", 0.3511, 0.4279, 0.9101], ["C", "2i", 0.4036, 0.127, 0.2061], ["C", "2i", 0.4295, 0.0038, 0.146], ["C", "2i", 0.4484, 0.8716, 0.7144], ["H", "2i", 0.007, 0.1336, 0.0152], ["H", "2i", 0.035, 0.5349, 0.83], ["H", "2i", 0.089, 0.218, 0.3835], ["H", "2i", 0.1615, 0.723, 0.2052], ["H", "2i", 0.1766, 0.8509, 0.555], ["H", "2i", 0.2988, 0.8249, 0.3508], ["H", "2i", 0.3025, 0.9093, 0.0301], ["H", "2i", 0.3047, 0.3242, 0.9366], ["H", "2i", 0.3194, 0.9401, 0.7406], ["H", "2i", 0.4727, 0.3982, 0.9687], ["H", "2i", 0.4543, 0.9305, 0.613], ["H", "2i", 0.4398, 0.0896, 0.8469], ["H", "2i", 0.4597, 0.7443, 0.7242], ["O", "2i", 0.2514, 0.6748, 0.9773], ["N", "2i", 0.0474, 0.6187, 0.8731], ["N", "2i", 0.1306, 0.36, 0.7428], ["N", "2i", 0.2452, 0.2475, 0.1974], ["S", "2i", 0.2968, 0.3396, 0.5399], ["S", "2i", 0.4158, 0.447, 0.7485]], "relaxed_in": "r²SCAN+rVV10", "starting_structure": "a measured one from the Crystallography Open Database"}, "values": {"electron_mass_mₑ": 3.9, "electron_masses_by_direction_mₑ": {"at 12° from the normal to the bc plane": 1.9, "at 13° from b": 5.9, "at 14° from the normal to the ab plane": 14}, "electron_density_of_states_mass_mₑ": 3.8, "effective_density_of_conduction_states_at_300_K_per_cm3": 1.9e+20, "conduction_bottom_at": "zone-boundary point k = (0.5, 0, −0.5)", "distance_to_the_next_conduction_band_eV": 0.12, "hole_mass_mₑ": 7.3, "hole_masses_by_direction_mₑ": {"at 3° from [111]": 3.4, "at 23° from [1−11]": 9.5, "at 16° from [10−1]": "over 50"}, "hole_density_of_states_mass_mₑ": 7.7, "effective_density_of_valence_states_at_300_K_per_cm3": 5.4e+20, "valence_top_at": "near k = (0.22, 0.56, 0.25)", "distance_to_the_next_valence_band_eV": 0.01}, "ground_state": {"method": "r²SCAN+rVV10", "program": "dft", "energy_above_hull_meV_per_atom": 199, "magnetic_order": "none"}, "notes_on_the_results": {"notes": ["Holes, whose edge lies at a point near k = (0.22, 0.56, 0.25): 3.42 mₑ at 3° from [111], 9.49 at 23° from [1−11] and 76 at 16° from [10−1], with a harmonic mean of 7.30. Their density-of-states mass, with all bands and valleys, is 7.72 mₑ. At the edge's own wavevector, the next band lies 0.27 eV lower. Among the states within 0.1 eV of the edge, that vertical distance falls to about 0.01 eV."], "on_the_method": {"known_error": "We have no test on crystals of molecules or on bands as narrow as its electrons' and holes', whose masses depend strongly on the functional, and whose real carriers often hop as small polarons."}}, "run_times": {"this_property": ["r²SCAN+rVV10 single point with band energies, 6 runs (68 atoms, 18 k-points): from 25 s (bands at 1 k-point) to 1.8 min (bands at 320 k-points) on 16 vCPUs (Intel Xeon), summing to 7.1 min.", "BoltzTraP2, band interpolation and Boltzmann transport (68 atoms, 8 bands, 328 irreducible k-points): 4 s on 4 vCPUs (AMD EPYC).", "Together these used 1.9 vCPU-hours."]}}